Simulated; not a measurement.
{"material": "amorphous In₀.₈Si₀.₂O₁.₆ on Si", "family": "amorphous insulators on silicon, germanium and other cubic channels", "design": {"channel": "Si", "host": "In", "guest": "Si", "share": 0.2, "nitrogen": 0}, "what": "one cell of amorphous In₀.₈Si₀.₂O₁.₆", "formula": "In36O72Si9", "method": "Quenched from the melt with the learned potential PET-MAD, which also gave the vibrations, and relaxed with its cell in r²SCAN (our DFT code). The gap with vibrations is from one snapshot, so its difference from the gap at rest is noisy. A gap is at Γ. It passes over one filled level for every 20 anions, and up to as many empty ones that are spread over fewer than ten atoms. The optical permittivity is from r²SCAN in VASP.", "check_against_measurements": {"summary": "This method failed its check, against internal photoemission from one group on 12 channels and photoemission from seven groups on silicon. Between channels, a change in the insulator's conduction edge over the channel's valence edge was 0.68 eV off (root mean square), where 0.5 was allowed and predicting no change gives 0.70. A change of insulator was 0.69 eV off for electrons, against 0.64, and 0.87 for holes, against 0.92. Without silica, both were about twice as far off as predicting no change. Against internal photoemission, the conduction edges of insulators other than silica lay 0.5 eV too low on silicon, on average, and 0.5 eV too high on germanium. Barriers for holes were 0.7 eV too high on average, and Al₂O₃'s and HfO₂'s on silicon 0.9 to 2.3 eV too high. Nine of the alloy channels weren't compared, SiGe among them. The channel's gap, which the barrier for electrons subtracts, is unchecked, as are the density, the permittivity and the bonds.", "properties": {}}, "caveats": ["By our own rule, a cell is partly crystallised if its cations' strongest Bragg peak is over half a perfect crystal's. Glassy ones have 0.15 to 0.4 of it, and some lie between.", "The hybrid's gaps of these glasses can miss those of real films by about 2 eV either way. Silica's is 9.9 eV against a measured 8.9 (Afanas'ev and Stesmans, 2000)."], "quench_ps": 13.8, "partly_crystallised": false, "density_g_cm3": 5.817, "optical_permittivity_zz": 3.779, "gap_ev": {"r2scan": 1.803, "hse06": 2.799, "dielectric_dependent_pbe0": 3.66, "dielectric_dependent_pbe0_with_vibrations": 3.55}, "cations": {"In": {"anions_around": 5.472, "median_bond_angstrom": 2.162}, "Si": {"anions_around": 4.111, "median_bond_angstrom": 1.644}}, "largest_force_left_ev_angstrom": 0.045, "structure_from_learned_potential": {"lattice_angstrom": [[11.762, 0.0, 0.0], [0.0, 11.762, 0.0], [0.0, 0.0, 11.762]], "sites_fractional": [["O", 0.5502, 0.2259, 0.868], ["O", 0.8803, 0.4974, 0.1674], ["O", 0.6039, 0.0109, 0.4755], ["O", 0.4695, 0.5032, 0.3757], ["In", 0.0915, 0.3955, 0.4752], ["O", 0.9642, 0.0258, 0.2417], ["O", 0.0931, 0.8049, 0.8295], ["In", 0.0133, 0.3908, 0.7244], ["In", 0.7881, 0.289, 0.6256], ["In", 0.148, 0.2606, 0.9843], ["O", 0.2918, 0.707, 0.7516], ["In", 0.3983, 0.5997, 0.935], ["In", 0.1235, 0.7104, 0.6818], ["O", 0.8319, 0.6991, 0.622], ["In", 0.9366, 0.1429, 0.379], ["O", 0.9767, 0.2133, 0.0024], ["In", 0.3117, 0.4, 0.7517], ["In", 0.0127, 0.6314, 0.241], ["In", 0.4097, 0.3755, 0.4909], ["In", 0.526, 0.1973, 0.6912], ["O", 0.5137, 0.4794, 0.8497], ["O", 0.6495, 0.6252, 0.3036], ["O", 0.4448, 0.7661, 0.9108], ["O", 0.2165, 0.8956, 0.4179], ["In", 0.2476, 0.1401, 0.6729], ["In", 0.3221, 0.5104, 0.2645], ["O", 0.3895, 0.8884, 0.1579], ["O", 0.1262, 0.387, 0.1072], ["O", 0.6933, 0.1291, 0.6954], ["O", 0.2706, 0.4799, 0.9011], ["O", 0.4149, 0.1197, 0.0837], ["In", 0.6296, 0.1658, 0.3914], ["O", 0.5066, 0.7937, 0.5024], ["Si", 0.2134, 0.7563, 0.4182], ["Si", 0.8884, 0.2847, 0.9158], ["O", 0.2591, 0.2365, 0.8454], ["In", 0.9632, 0.7863, 0.9382], ["In", 0.2866, 0.7465, 0.1587], ["O", 0.4771, 0.2472, 0.3884], ["O", 0.7849, 0.1644, 0.4761], ["O", 0.375, 0.2768, 0.6357], ["O", 0.8561, 0.2436, 0.226], ["O", 0.6088, 0.3159, 0.1103], ["O", 0.0205, 0.3877, 0.8986], ["O", 0.5746, 0.6869, 0.6994], ["In", 0.2643, 0.0124, 0.1297], ["Si", 0.2818, 0.018, 0.4333], ["O", 0.3908, 0.9839, 0.514], ["O", 0.0667, 0.2568, 0.3502], ["O", 0.2676, 0.9892, 0.9469], ["O", 0.1815, 0.5929, 0.1862], ["O", 0.1716, 0.16, 0.1303], ["Si", 0.6082, 0.5209, 0.3836], ["In", 0.4807, 0.2395, 0.1993], ["Si", 0.0085, 0.9063, 0.1802], ["O", 0.778, 0.8597, 0.4691], ["Si", 0.8658, 0.6052, 0.714], ["O", 0.947, 0.3377, 0.5647], ["O", 0.8034, 0.3915, 0.9556], ["O", 0.5956, 0.1042, 0.2331], ["O", 0.3051, 0.0735, 0.3077], ["In", 0.2671, 0.8304, 0.8813], ["In", 0.6006, 0.5041, 0.6878], ["O", 0.0415, 0.8447, 0.5987], ["In", 0.1424, 0.5375, 0.0118], ["O", 0.8163, 0.7536, 0.0439], ["O", 0.2437, 0.6942, 0.9938], ["O", 0.611, 0.815, 0.0825], ["O", 0.4155, 0.5025, 0.6289], ["O", 0.168, 0.3849, 0.6423], ["O", 0.8868, 0.2664, 0.7771], ["O", 0.4018, 0.0727, 0.7321], ["O", 0.7849, 0.183, 0.9565], ["O", 0.7386, 0.9831, 0.0853], ["In", 0.4055, 0.6817, 0.6159], ["In", 0.6184, 0.3745, 0.9482], ["In", 0.7572, 0.0018, 0.5807], ["In", 0.6786, 0.7309, 0.5435], ["O", 0.3446, 0.3474, 0.192], ["O", 0.9743, 0.0121, 0.4944], ["In", 0.7383, 0.3955, 0.1908], ["In", 0.5843, 0.656, 0.1476], ["O", 0.9438, 0.8033, 0.2508], ["In", 0.5361, 0.9818, 0.116], ["O", 0.1446, 0.8791, 0.1776], ["In", 0.9942, 0.3635, 0.2168], ["O", 0.8643, 0.6533, 0.845], ["O", 0.4179, 0.6054, 0.1252], ["O", 0.0149, 0.4875, 0.3465], ["In", 0.8713, 0.1027, 0.0986], ["Si", 0.0082, 0.9781, 0.6324], ["O", 0.0811, 0.7182, 0.3964], ["In", 0.9484, 0.8311, 0.4406], ["O", 0.5798, 0.9222, 0.6628], ["O", 0.968, 0.9306, 0.0491], ["Si", 0.7318, 0.8584, 0.026], ["O", 0.6686, 0.5341, 0.0551], ["O", 0.6162, 0.3365, 0.6178], ["O", 0.8864, 0.9833, 0.6963], ["O", 0.5398, 0.9926, 0.9249], ["In", 0.8379, 0.567, 0.0024], ["O", 0.1031, 0.0479, 0.6991], ["O", 0.2554, 0.393, 0.3983], ["O", 0.0028, 0.6393, 0.0424], ["In", 0.3967, 0.1104, 0.9063], ["O", 0.0026, 0.5732, 0.6884], ["In", 0.2322, 0.239, 0.2813], ["In", 0.6854, 0.0766, 0.868], ["O", 0.2428, 0.6993, 0.5408], ["O", 0.6721, 0.4017, 0.3523], ["O", 0.6363, 0.5612, 0.5132], ["Si", 0.5132, 0.9287, 0.5388], ["O", 0.7298, 0.8846, 0.8867], ["O", 0.2177, 0.1188, 0.4997], ["O", 0.7859, 0.4904, 0.7096], ["O", 0.3051, 0.7014, 0.332], ["In", 0.5701, 0.8341, 0.8171]]}, "structure_after_r2scan": {"lattice_angstrom": [[11.797, -0.245, 0.186], [-0.245, 11.527, -0.07], [0.186, -0.07, 11.633]], "sites_fractional": [["O", 0.5467, 0.2356, 0.8633], ["O", 0.8753, 0.4757, 0.1626], ["O", 0.6035, 0.0184, 0.462], ["O", 0.4769, 0.4945, 0.3582], ["In", 0.0873, 0.4091, 0.4838], ["O", 0.9682, 0.0167, 0.2559], ["O", 0.0892, 0.7894, 0.8461], ["In", 0.0124, 0.3794, 0.738], ["In", 0.7828, 0.3014, 0.6266], ["In", 0.1628, 0.2403, 0.0076], ["O", 0.2688, 0.8225, 0.6971], ["In", 0.3994, 0.6115, 0.936], ["In", 0.1143, 0.7239, 0.6815], ["O", 0.8487, 0.6816, 0.5906], ["In", 0.9374, 0.1473, 0.382], ["O", 0.9853, 0.2092, 0.0012], ["In", 0.3196, 0.4055, 0.7625], ["In", 0.0054, 0.6245, 0.2371], ["In", 0.4106, 0.3917, 0.4962], ["In", 0.522, 0.1951, 0.6879], ["O", 0.4832, 0.4735, 0.8441], ["O", 0.6649, 0.606, 0.2762], ["O", 0.4253, 0.749, 0.8247], ["O", 0.2246, 0.8782, 0.4435], ["In", 0.2356, 0.1593, 0.681], ["In", 0.3154, 0.5111, 0.2657], ["O", 0.4115, 0.8997, 0.1544], ["O", 0.1279, 0.3964, 0.0849], ["O", 0.691, 0.1404, 0.6829], ["O", 0.2489, 0.5308, 0.8643], ["O", 0.4307, 0.1327, 0.0879], ["In", 0.6222, 0.1941, 0.3954], ["O", 0.505, 0.7928, 0.5112], ["Si", 0.2125, 0.7367, 0.4323], ["Si", 0.882, 0.2696, 0.928], ["O", 0.2689, 0.2477, 0.8641], ["In", 0.9433, 0.783, 0.9405], ["In", 0.3041, 0.753, 0.1684], ["O", 0.4567, 0.2477, 0.3882], ["O", 0.7811, 0.1812, 0.4682], ["O", 0.3787, 0.2856, 0.638], ["O", 0.8724, 0.2253, 0.2237], ["O", 0.5818, 0.3978, 0.121], ["O", 0.9656, 0.4075, 0.9075], ["O", 0.6146, 0.6889, 0.7047], ["In", 0.2771, 0.0144, 0.1418], ["Si", 0.2882, 0.0062, 0.4486], ["O", 0.3984, 0.9892, 0.5253], ["O", 0.0713, 0.2627, 0.3584], ["O", 0.2693, 0.0041, 0.9591], ["O", 0.1823, 0.601, 0.1849], ["O", 0.1725, 0.1532, 0.1589], ["Si", 0.6159, 0.5109, 0.3673], ["In", 0.4777, 0.271, 0.2011], ["Si", 0.0163, 0.8982, 0.195], ["O", 0.777, 0.8599, 0.4654], ["Si", 0.872, 0.5975, 0.698], ["O", 0.949, 0.3368, 0.5735], ["O", 0.7788, 0.3462, 0.9931], ["O", 0.6265, 0.1684, 0.2144], ["O", 0.3126, 0.0566, 0.3192], ["In", 0.2593, 0.8508, 0.8713], ["In", 0.5942, 0.5092, 0.6836], ["O", 0.0236, 0.8591, 0.614], ["In", 0.1471, 0.5598, 0.008], ["O", 0.8053, 0.7335, 0.061], ["O", 0.2641, 0.7217, 0.9978], ["O", 0.5916, 0.7768, 0.028], ["O", 0.4169, 0.5257, 0.6307], ["O", 0.1679, 0.3507, 0.6622], ["O", 0.8732, 0.2527, 0.7869], ["O", 0.3873, 0.0789, 0.7355], ["O", 0.7975, 0.1409, 0.9654], ["O", 0.7232, 0.9493, 0.115], ["In", 0.3918, 0.7069, 0.6391], ["In", 0.6053, 0.3829, 0.9415], ["In", 0.7579, 0.0153, 0.5599], ["In", 0.6794, 0.7291, 0.5403], ["O", 0.3228, 0.3419, 0.2015], ["O", 0.9525, 0.0282, 0.5131], ["In", 0.7424, 0.3418, 0.1816], ["In", 0.6018, 0.6099, 0.1171], ["O", 0.947, 0.7927, 0.2645], ["In", 0.5557, 0.0061, 0.1077], ["O", 0.1521, 0.8772, 0.1904], ["In", 0.0063, 0.3587, 0.2106], ["O", 0.8699, 0.6505, 0.8289], ["O", 0.4214, 0.6007, 0.1182], ["O", 0.0134, 0.4838, 0.3442], ["In", 0.881, 0.0766, 0.1038], ["Si", 0.9889, 0.9938, 0.6463], ["O", 0.0792, 0.7074, 0.4087], ["In", 0.941, 0.8053, 0.4613], ["O", 0.5886, 0.9299, 0.6622], ["O", 0.9733, 0.921, 0.0628], ["Si", 0.7211, 0.8328, 0.0311], ["O", 0.6768, 0.55, 0.9648], ["O", 0.6086, 0.34, 0.6059], ["O", 0.8608, 0.9882, 0.7089], ["O", 0.5636, 0.9955, 0.9137], ["In", 0.8526, 0.535, 0.9872], ["O", 0.0805, 0.0715, 0.7134], ["O", 0.2535, 0.4059, 0.4163], ["O", 0.9994, 0.6401, 0.0437], ["In", 0.4096, 0.1143, 0.9081], ["O", 0.008, 0.5622, 0.6754], ["In", 0.2407, 0.225, 0.3229], ["In", 0.7314, 0.0531, 0.8324], ["O", 0.2319, 0.6622, 0.5486], ["O", 0.6726, 0.3828, 0.3482], ["O", 0.6401, 0.5579, 0.4975], ["Si", 0.5191, 0.9327, 0.5408], ["O", 0.7569, 0.8742, 0.8969], ["O", 0.2192, 0.1133, 0.5045], ["O", 0.782, 0.4831, 0.7009], ["O", 0.3087, 0.6932, 0.3402], ["In", 0.5849, 0.8272, 0.825]]}, "run_times": ["r²SCAN and HSE06 on the channel's crystal in our DFT code (8 atoms): 26 s on 16 vCPUs (Intel Xeon).", "melt, quench and vibrations of the glass with PET-MAD, 6 runs (117 atoms): 1,659 to 2,165 s each on 4 vCPUs (AMD EPYC).", "r²SCAN relaxation of the glass in our DFT code, 6 runs (117 atoms): 215 to 881 s each on 16 vCPUs (AMD EPYC, Intel Xeon).", "levels of the glass in our DFT code, once with HSE06 and twice with dielectric-dependent PBE0, 6 runs (117 atoms): 331 to 595 s each on 16 vCPUs (AMD EPYC, Intel Xeon).", "melt and quench of the insulator on the channel with PET-MAD, 10 runs (234 atoms): 634 to 1,646 s each on 16 vCPUs (Intel Xeon).", "r²SCAN relaxation of the stack in our DFT code, 10 runs (234 atoms): 131 to 443 s each on 16 vCPUs (AMD EPYC, Intel Xeon)."]}